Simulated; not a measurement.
{"formula": "C20H22F4I2N4O2", "space_group": "P-1", "property": "orbital make-up of the electronic states", "method": {"name": "r²SCAN+rVV10, with Löwdin's projections of the states", "program": "our DFT code", "known_error": "In our tests on 61 crystals, our DFT code and VASP agreed within 0.05 eV on a centre and 1 point on a share nine times in ten, but another choice of orbitals often changes a share by 10 to 60% of itself, and typically moves a centre by 0.1 eV, or by 0.3 for an early metal's d and 0.7 for a metal's p."}, "notes": ["Our DFT code projects the states on free atoms' orbitals, made orthogonal by Löwdin's method, and our own script averages over energy, so counts and shares are approximate.", "A shell's centre is the mean energy of the middle 80% of its filled states, over all its element's atoms, and its marks are the means around their 10% and 90% points. Its count includes its share of the bonds, so a formally empty shell has one too.", "Energies are from the valence-band top, and states are counted down to −12 eV. A shell may have gaps between its marks, so its centre is a mean and needn't be a level. Weight in a distant band can pull a mark far out, and the centre too.", "The shares of the highest filled and the lowest empty state are means over any states that are degenerate with them. Those within 0.3 eV can differ, since a flatter band nearby can outweigh that state.", "The rest of the states lies in shells that aren't named, such as most elements' outer s, or in no orbital, as between the atoms.", "These states are calculated without spin–orbit coupling, which would split I 5p.", "The remaining notes are on the crystal's structure and ground state.", "In a crystal of molecules, the gap in r²SCAN+rVV10 was typically 35 to 45% narrower than by G₀W₀ in our tests.", "With spin–orbit coupling a gap in r²SCAN+rVV10 is usually too narrow, so it needn't be nearer the real one than the gap without."], "caution": "Some of these results are doubtful; see the notes after them.", "structure": {"cell": {"a": 4.865, "b": 5.023, "c": 22.332, "alpha": 95.37, "beta": 92.71, "gamma": 91.36}, "sites": [["C", "2i", 0.0485, 0.4223, 0.0264], ["C", "2i", 0.1306, 0.6895, 0.586], ["C", "2i", 0.1858, 0.4338, 0.3397], ["C", "2i", 0.2596, 0.939, 0.5646], ["C", "2i", 0.2782, 0.5528, 0.7754], ["C", "2i", 0.3057, 0.1134, 0.251], ["C", "2i", 0.3591, 0.3486, 0.2885], ["C", "2i", 0.3482, 0.7905, 0.8103], ["C", "2i", 0.4405, 0.8747, 0.5118], ["C", "2i", 0.428, 0.4814, 0.7256], ["H", "2i", 0.0152, 0.5729, 0.5487], ["H", "2i", 0.0968, 0.0459, 0.3561], ["H", "2i", 0.0963, 0.0723, 0.5519], ["H", "2i", 0.1129, 0.4259, 0.7886], ["H", "2i", 0.1385, 0.9766, 0.2594], ["H", "2i", 0.2885, 0.5572, 0.6019], ["H", "2i", 0.239, 0.8511, 0.8505], ["H", "2i", 0.3225, 0.7572, 0.4749], ["H", "2i", 0.3823, 0.0491, 0.6018], ["H", "2i", 0.3839, 0.2959, 0.6976], ["H", "2i", 0.3912, 0.2514, 0.4746], ["O", "2i", 0.1636, 0.6746, 0.3566], ["N", "2i", 0.0528, 0.242, 0.3657], ["N", "2i", 0.4477, 0.0454, 0.2026], ["I", "2i", 0.2254, 0.6892, 0.1026], ["F", "2i", 0.1673, 0.7158, 0.9553], ["F", "2i", 0.2386, 0.2486, 0.0078]], "relaxed_in": "r²SCAN+rVV10", "starting_structure": "a measured one from the Crystallography Open Database"}, "values": {"filled_shells": {"C 2p": {"electrons_per_atom": 2.7, "centre_eV": -5.08, "lower_mark_eV": -9.6, "upper_mark_eV": -1.6}, "H 1s": {"electrons_per_atom": 0.7, "centre_eV": -5.48, "lower_mark_eV": -10.1, "upper_mark_eV": -2.2}, "O 2p": {"electrons_per_atom": 4.7, "centre_eV": -2.94, "lower_mark_eV": -6.7, "upper_mark_eV": -0.8}, "N 2p": {"electrons_per_atom": 3.7, "centre_eV": -4.51, "lower_mark_eV": -10.2, "upper_mark_eV": -0.6}, "I 5p": {"electrons_per_atom": 4.9, "centre_eV": -0.63, "lower_mark_eV": -3.4, "upper_mark_eV": -0.1}, "F 2p": {"electrons_per_atom": 5.2, "centre_eV": -5.59, "lower_mark_eV": -9.1, "upper_mark_eV": -3.2}}, "shares_within_0.3_eV_of_the_valence_band_top_percent": {"I 5p": 70, "N 2p": 10, "C 2p": 10, "F 2p": 3, "O 2p": 2, "H 1s": 1, "the rest": 4}, "shares_within_0.3_eV_of_the_conduction_band_bottom_percent": {"C 2p": 74, "N 2p": 12, "O 2p": 7, "H 1s": 1, "I 5p": 1, "the rest": 4}, "shares_of_the_highest_filled_state_percent": {"I 5p": 89, "C 2p": 4, "N 2p": 3, "F 2p": 2, "the rest": 1}, "shares_of_the_lowest_empty_state_percent": {"C 2p": 76, "N 2p": 11, "O 2p": 7, "H 1s": 1, "the rest": 4}}, "ground_state": {"method": "r²SCAN+rVV10", "program": "our DFT code", "energy_above_hull_meV_per_atom": 289, "magnetic_order": "none"}, "notes_on_the_results": {"notes": ["What a shell has below the lowest energy that is counted, as in the 2s bands of N, O and F, is left out, so its count can be short. That limit may run through a band here, so the marks and centres of H 1s and N 2p may depend on it."]}, "run_times": {"this_property": ["Our DFT code, r²SCAN+rVV10 single point with density of states (54 atoms, 75 k-points, 396-point k-mesh for the density of states): 6.8 min on 16 vCPUs (Intel Xeon)."]}}